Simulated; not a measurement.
{"series": "A surface atom takes its neighbour's end group and leaves with two (the atom's end groups: Cl; the atom's bonds to the solid: 3; the group that moves: Cl)", "what_changes": "the surface and its site", "about": "These values are gathered from the members' own records, and the series may have further members that aren't given here. A pair of members is compared in the methods that have both. The methods disagree on it if two put it in opposite orders, each by more than any stated margin, and it's otherwise too close to tell if one is within that margin. Signs are counted likewise. A percentage is null where the mean size is within the margin. Agreement between methods doesn't show that they're right.", "quantities": [{"quantity": "the barrier from the lowest earlier minimum on the surface to the saddle, in eV", "methods_and_checks": ["Plane-wave PAW DFT on slabs in VASP 6.6.1, with no zero-point terms. A learned potential proposed the structures, r²SCAN+rVV10 converged them, and any other method is a single point on those. Against seven measured activation energies of eliminations from silanes, halodisilanes and germanes in the gas, r²SCAN+rVV10 with zero-point terms was off by 0.18 eV on average (8%), and missed our mark on the changes between like reactions (0.28 eV off, or about 100% of their mean size). On those molecules ωB97M-V (7%) and CCSD(T) (5%) met our marks. Taking SiF₂, SiCl₂, GeCl₂ or GeBr₂ out of a whole dimer on a perfect (100) terrace needed about twice the energy that their measured desorption temperatures imply (2.1 eV or 93% more, for an assumed prefactor of 10¹⁴ per second), which missed our mark, so a real face probably loses them by another route. These checks, and any counts of repeated searches, are from calculations in our DFT code, another code. The quickest 26 of 28 steps that were searched afresh in both codes had the same sort of outcome, though in one a search found only a part of the path. Their r²SCAN+rVV10 barriers and other energies differed by a mean 0.018 eV (under 2%), and by at most 0.05 eV but for two reaction energies (0.13 and 0.28 eV), whose searches probably found different products. The other 2 weren't compared. RPBE has no dispersion term, so can put a state that dispersion binds, as it does a large adsorbed molecule, far too high. The methods' agreement is therefore also counted without it."], "members": [{"member": "Si₀.₅Ge₀.₅(100)-(2×1), with one Cl on each dimer atom; site 4; (*Ge)₂(*GeCl)SiCl", "note": "Its own record lists a doubt.", "r²SCAN+rVV10": 3.67, "HSE06-D3(BJ)": 3.76, "rev-vdW-DF2": 3.02, "RPBE": 3.33}, {"member": "Si₀.₅Ge₀.₅(100)-(2×1), with one Cl on each dimer atom; site 5; (*Ge)(*Si)(*SiCl)GeCl", "note": "Its own record lists a doubt. Its saddle is very loose, or another motion's.", "r²SCAN+rVV10": 4.4, "HSE06-D3(BJ)": 4.48, "rev-vdW-DF2": 3.53, "RPBE": 3.51}, {"member": "Si₀.₅Ge₀.₅(100)-(2×1), with one Cl on each dimer atom; site 6; (*GeCl)(*Si)₂SiCl", "note": "No path was found."}], "agreement": {"margin": 0.03, "all methods but RPBE": {"on_each_member's_sign": {"agree": 2, "disagree": 0}, "on_each_pair's_order": {"agree": 1, "disagree": 0}}, "all methods": {"on_each_member's_sign": {"agree": 2, "disagree": 0}, "on_each_pair's_order": {"agree": 1, "disagree": 0}}, "HSE06-D3(BJ) against r²SCAN+rVV10": {"on_each_member's_sign": {"agree": 2, "disagree": 0}, "on_each_pair's_order": {"agree": 1, "disagree": 0}, "mean_difference": 0.085, "mean_absolute_difference_as_percent_of_the_mean_size": 2.1, "mean_absolute_difference_in_changes_between_members_as_percent_of_their_mean_size": 1.4}, "rev-vdW-DF2 against r²SCAN+rVV10": {"on_each_member's_sign": {"agree": 2, "disagree": 0}, "on_each_pair's_order": {"agree": 1, "disagree": 0}, "mean_difference": -0.76, "mean_absolute_difference_as_percent_of_the_mean_size": 18.8, "mean_absolute_difference_in_changes_between_members_as_percent_of_their_mean_size": 30.1}, "RPBE against r²SCAN+rVV10": {"on_each_member's_sign": {"agree": 2, "disagree": 0}, "on_each_pair's_order": {"agree": 1, "disagree": 0}, "mean_difference": -0.615, "mean_absolute_difference_as_percent_of_the_mean_size": 15.2, "mean_absolute_difference_in_changes_between_members_as_percent_of_their_mean_size": 75.3}}}, {"quantity": "the largest rise on the whole way from the reactants to the products, any desorption included, in eV", "methods_and_checks": ["Plane-wave PAW DFT on slabs in VASP 6.6.1, with no zero-point terms. A learned potential proposed the structures, r²SCAN+rVV10 converged them, and any other method is a single point on those. Against seven measured activation energies of eliminations from silanes, halodisilanes and germanes in the gas, r²SCAN+rVV10 with zero-point terms was off by 0.18 eV on average (8%), and missed our mark on the changes between like reactions (0.28 eV off, or about 100% of their mean size). On those molecules ωB97M-V (7%) and CCSD(T) (5%) met our marks. Taking SiF₂, SiCl₂, GeCl₂ or GeBr₂ out of a whole dimer on a perfect (100) terrace needed about twice the energy that their measured desorption temperatures imply (2.1 eV or 93% more, for an assumed prefactor of 10¹⁴ per second), which missed our mark, so a real face probably loses them by another route. These checks, and any counts of repeated searches, are from calculations in our DFT code, another code. The quickest 26 of 28 steps that were searched afresh in both codes had the same sort of outcome, though in one a search found only a part of the path. Their r²SCAN+rVV10 barriers and other energies differed by a mean 0.018 eV (under 2%), and by at most 0.05 eV but for two reaction energies (0.13 and 0.28 eV), whose searches probably found different products. The other 2 weren't compared. RPBE has no dispersion term, so can put a state that dispersion binds, as it does a large adsorbed molecule, far too high. The methods' agreement is therefore also counted without it."], "members": [{"member": "Si₀.₅Ge₀.₅(100)-(2×1), with one Cl on each dimer atom; site 4; (*Ge)₂(*GeCl)SiCl", "note": "Its own record lists a doubt.", "r²SCAN+rVV10": 4.22, "HSE06-D3(BJ)": 4.43, "rev-vdW-DF2": 3.37, "RPBE": 3.33}, {"member": "Si₀.₅Ge₀.₅(100)-(2×1), with one Cl on each dimer atom; site 5; (*Ge)(*Si)(*SiCl)GeCl", "note": "Its own record lists a doubt.", "r²SCAN+rVV10": 4.88, "HSE06-D3(BJ)": 5.09, "rev-vdW-DF2": 3.99, "RPBE": 3.51}, {"member": "Si₀.₅Ge₀.₅(100)-(2×1), with one Cl on each dimer atom; site 6; (*GeCl)(*Si)₂SiCl", "note": "No path was found."}], "agreement": {"margin": 0.03, "all methods but RPBE": {"on_each_member's_sign": {"agree": 2, "disagree": 0}, "on_each_pair's_order": {"agree": 1, "disagree": 0}}, "all methods": {"on_each_member's_sign": {"agree": 2, "disagree": 0}, "on_each_pair's_order": {"agree": 1, "disagree": 0}}, "HSE06-D3(BJ) against r²SCAN+rVV10": {"on_each_member's_sign": {"agree": 2, "disagree": 0}, "on_each_pair's_order": {"agree": 1, "disagree": 0}, "mean_difference": 0.21, "mean_absolute_difference_as_percent_of_the_mean_size": 4.6, "mean_absolute_difference_in_changes_between_members_as_percent_of_their_mean_size": 0.0}, "rev-vdW-DF2 against r²SCAN+rVV10": {"on_each_member's_sign": {"agree": 2, "disagree": 0}, "on_each_pair's_order": {"agree": 1, "disagree": 0}, "mean_difference": -0.87, "mean_absolute_difference_as_percent_of_the_mean_size": 19.1, "mean_absolute_difference_in_changes_between_members_as_percent_of_their_mean_size": 6.1}, "RPBE against r²SCAN+rVV10": {"on_each_member's_sign": {"agree": 2, "disagree": 0}, "on_each_pair's_order": {"agree": 1, "disagree": 0}, "mean_difference": -1.13, "mean_absolute_difference_as_percent_of_the_mean_size": 24.8, "mean_absolute_difference_in_changes_between_members_as_percent_of_their_mean_size": 72.7}}}, {"quantity": "the reaction energy, in eV", "methods_and_checks": ["Plane-wave PAW DFT on slabs in VASP 6.6.1, with no zero-point terms. A learned potential proposed the structures, r²SCAN+rVV10 converged them, and any other method is a single point on those. Against seven measured activation energies of eliminations from silanes, halodisilanes and germanes in the gas, r²SCAN+rVV10 with zero-point terms was off by 0.18 eV on average (8%), and missed our mark on the changes between like reactions (0.28 eV off, or about 100% of their mean size). On those molecules ωB97M-V (7%) and CCSD(T) (5%) met our marks. Taking SiF₂, SiCl₂, GeCl₂ or GeBr₂ out of a whole dimer on a perfect (100) terrace needed about twice the energy that their measured desorption temperatures imply (2.1 eV or 93% more, for an assumed prefactor of 10¹⁴ per second), which missed our mark, so a real face probably loses them by another route. These checks, and any counts of repeated searches, are from calculations in our DFT code, another code. The quickest 26 of 28 steps that were searched afresh in both codes had the same sort of outcome, though in one a search found only a part of the path. Their r²SCAN+rVV10 barriers and other energies differed by a mean 0.018 eV (under 2%), and by at most 0.05 eV but for two reaction energies (0.13 and 0.28 eV), whose searches probably found different products. The other 2 weren't compared. RPBE has no dispersion term, so can put a state that dispersion binds, as it does a large adsorbed molecule, far too high. The methods' agreement is therefore also counted without it."], "members": [{"member": "Si₀.₅Ge₀.₅(100)-(2×1), with one Cl on each dimer atom; site 4; (*Ge)₂(*GeCl)SiCl", "note": "Its own record lists a doubt.", "r²SCAN+rVV10": 4.22, "HSE06-D3(BJ)": 4.43, "rev-vdW-DF2": 3.37, "RPBE": 2.41}, {"member": "Si₀.₅Ge₀.₅(100)-(2×1), with one Cl on each dimer atom; site 5; (*Ge)(*Si)(*SiCl)GeCl", "note": "Its own record lists a doubt.", "r²SCAN+rVV10": 4.88, "HSE06-D3(BJ)": 5.09, "rev-vdW-DF2": 3.99, "RPBE": 3.04}, {"member": "Si₀.₅Ge₀.₅(100)-(2×1), with one Cl on each dimer atom; site 6; (*GeCl)(*Si)₂SiCl", "note": "Its own record lists a doubt. It's to the lowest product found.", "r²SCAN+rVV10": 4.63, "HSE06-D3(BJ)": 4.79, "rev-vdW-DF2": 3.8, "RPBE": 2.89}], "agreement": {"margin": 0.03, "all methods but RPBE": {"on_each_member's_sign": {"agree": 3, "disagree": 0}, "on_each_pair's_order": {"agree": 3, "disagree": 0}}, "all methods": {"on_each_member's_sign": {"agree": 3, "disagree": 0}, "on_each_pair's_order": {"agree": 3, "disagree": 0}}, "HSE06-D3(BJ) against r²SCAN+rVV10": {"on_each_member's_sign": {"agree": 3, "disagree": 0}, "on_each_pair's_order": {"agree": 3, "disagree": 0}, "mean_difference": 0.193, "mean_absolute_difference_as_percent_of_the_mean_size": 4.2, "mean_absolute_difference_in_changes_between_members_as_percent_of_their_mean_size": 7.6}, "rev-vdW-DF2 against r²SCAN+rVV10": {"on_each_member's_sign": {"agree": 3, "disagree": 0}, "on_each_pair's_order": {"agree": 3, "disagree": 0}, "mean_difference": -0.857, "mean_absolute_difference_as_percent_of_the_mean_size": 18.7, "mean_absolute_difference_in_changes_between_members_as_percent_of_their_mean_size": 9.1}, "RPBE against r²SCAN+rVV10": {"on_each_member's_sign": {"agree": 3, "disagree": 0}, "on_each_pair's_order": {"agree": 3, "disagree": 0}, "mean_difference": -1.8, "mean_absolute_difference_as_percent_of_the_mean_size": 39.3, "mean_absolute_difference_in_changes_between_members_as_percent_of_their_mean_size": 15.2}}}]}